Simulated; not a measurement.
{"property": "binding energies and charge levels of a defect pair", "host": "β-Ga₂O₃", "formula": "Ga2O3", "space_group": "C2/m", "defect": "Mg on a site of Ga next to Mg on a site of Ga", "symbol": "Mg_Ga–Mg_Ga", "method": "The defects' values and the gaps are calculated by DFT, and not measured. The main ones are the hybrid HSE06's, with PBE0's and r²SCAN's beside them where those were obtained. The program is the DFT code, a plane-wave PAW code, at 420 eV, with one mean-value k-point in each supercell. In every functional the cell is held at r²SCAN's lattice, and the host's sites and the distances between them are r²SCAN's. At each charge r²SCAN relaxed many starts in the small cell (sites, bonds made or broken, spins and random moves), and the best of those in the main cell. HSE06 then relaxed the best few at the charges that might be stable, with further starts where a carrier might settle on one atom. PBE0, whose gap is wider, relaxed HSE06's lowest states again. Charged cells have Kumagai and Oba's correction (Phys. Rev. B 89, 195205), by our own code, with the static permittivity. Band edges are the perfect crystal's in the same functional, a hybrid's from a coarse mesh plus r²SCAN's change to a fine one, and they aren't shifted to the measured gap. As a check of the size, r²SCAN's lowest structures were relaxed again in the large cell. There is no spin–orbit coupling, dispersion term or vibrational energy. Each run's spin is collinear and fixed. Open shells with no net spin were tried only on dangling bonds in a covalent crystal, or where some moments had turned over by themselves. Holes on separate anions were mostly tried only with parallel spins, so their net spin is undecided.", "known_error": "Against 60 measured levels of pairs, most of them in Si and none a deep one in an oxide, this method's HSE06 missed by 0.09 eV on average and by at most 0.42, so close levels or spins may be in the wrong order, and 14 of the 60 came out metastable or at or beyond a band's edge. Against 18 measured binding energies HSE06 missed by 0.21 eV on average and by at most 0.74, nearly always binding too strongly. Other functionals' values weren't checked against measurements. Levels in wide-gap oxides and nitrides are probably less sure, since they move with the share of exact exchange. The large cell moved about 95% of r²SCAN's levels and bindings by 0.09 eV or less, though it tends to move a layered host's further. Searching 61 defects again, with three times the random moves, found a lower state in HSE06 for 5 of them, by 0.2 to 0.5 eV, and at 7 of 183 stable charges.", "definitions": "The two parts are nearest neighbours of their kinds of site, and an interstitial lies beside its partner or on an atom beside it. A binding energy is the separate parts' energy less the pair's, so it's positive where they attract. At a fixed charge the parts share it in the cheapest way that their counted states allow, which may leave a hole (h⁺) or an electron (e⁻) to the crystal. At a given Fermi level each has its own stable charge, and electrons come and go at that level. A neutral defect is the lowest of its neutral state and its charged ones with their carriers given to the crystal, at the band's edge or self-trapped. Each charge has the lowest sites, shape and spin that were found for it, so a level may join states on unlike sites. Levels are thermodynamic. Stable charges, structures and unlabelled values are HSE06's. A level at or just beyond an edge is of a localised state, and may lie inside the real gap, above all where HSE06's is too narrow. Another functional's values are for the same charges, from its own valence band, and may lie outside its own gap. They're left out where no such state was obtained in it, or its lowest isn't counted. A state isn't counted if a carrier has over 30% of its weight spread on the far half of the atoms, so shallow, hydrogen-like levels are missing, and such a donor or acceptor shows as charged across the gap. Nor is one in which the host breaks down at an extreme charge, by joining its anions with more holes than the parts bring or by further atoms leaving their sites, though most that have a milder charge's shape do count, as do most pairs with v_O at +2. Such states weren't searched in full. A state's energy is its cell's less the perfect cell's, with its electrons exchanged at the valence band's top and no reservoir for its atoms. Its nearest atoms are in Å from its middle. An atom's moment is the spin in its share of the cell, which can be a neighbour's dangling bond's. A small v is a vacancy.", "band_gap_eV": {"HSE06": 4.18, "PBE0": 4.9, "r2SCAN": 3.03}, "binding_energies": {"at_fixed_charge": [{"reaction": "Mg_Ga(0) + Mg_Ga(+1) → Mg_Ga–Mg_Ga(+1)", "binding_eV": {"HSE06": 0.07, "PBE0": 0.07}}, {"reaction": "Mg_Ga(0) + Mg_Ga(0) → Mg_Ga–Mg_Ga(0)", "binding_eV": {"HSE06": -0.02, "PBE0": -0.03, "r2SCAN": -0.12, "r2SCAN_in_the_large_cell": -0.12}}, {"reaction": "Mg_Ga(-1) + Mg_Ga(0) → Mg_Ga–Mg_Ga(-1)", "binding_eV": {"HSE06": -0.11, "PBE0": -0.11, "r2SCAN": -0.07, "r2SCAN_in_the_large_cell": -0.08}}, {"reaction": "Mg_Ga(-1) + Mg_Ga(-1) → Mg_Ga–Mg_Ga(-2)", "binding_eV": {"HSE06": -0.46, "PBE0": -0.46, "r2SCAN": -0.46, "r2SCAN_in_the_large_cell": -0.45}}], "by_fermi_level_in_HSE06": [{"fermi_level": "the host's own trapped hole's", "reaction": "Mg_Ga(+1) + Mg_Ga(+1) + e⁻ → Mg_Ga–Mg_Ga(+1)", "binding_eV": {"HSE06": -0.09}}, {"fermi_level": "mid-gap", "reaction": "Mg_Ga(-1) + Mg_Ga(-1) → Mg_Ga–Mg_Ga(-2)", "binding_eV": {"HSE06": -0.46}}, {"fermi_level": "the conduction band's bottom", "reaction": "Mg_Ga(-1) + Mg_Ga(-1) → Mg_Ga–Mg_Ga(-2)", "binding_eV": {"HSE06": -0.46}}], "between_neutral_defects_in_HSE06": {"binding_eV": {"HSE06": -0.02}, "with_their_carriers_in_the_crystal": []}}, "stable_charges_in_HSE06": [1, 0, -1, -2], "charge_transition_levels": [{"transition": "(+1/0)", "above_valence_band_eV": {"HSE06": 0.47, "PBE0": 0.87, "r2SCAN": -0.08, "r2SCAN_in_the_large_cell": -0.06}, "below_conduction_band_in_HSE06_eV": 3.71}, {"transition": "(0/-1)", "above_valence_band_eV": {"HSE06": 0.89, "PBE0": 1.26, "r2SCAN": 0.18, "r2SCAN_in_the_large_cell": 0.2}, "below_conduction_band_in_HSE06_eV": 3.3}, {"transition": "(-1/-2)", "above_valence_band_eV": {"HSE06": 1.14, "PBE0": 1.53, "r2SCAN": 0.62, "r2SCAN_in_the_large_cell": 0.62}, "below_conduction_band_in_HSE06_eV": 3.05}], "parts_alone": {"Mg_Ga": {"stable_charges_in_HSE06": [1, 0, -1], "charge_transition_levels": [{"transition": "(+1/0)", "above_valence_band_eV": {"HSE06": 0.39, "PBE0": 0.77}, "below_conduction_band_in_HSE06_eV": 3.79}, {"transition": "(0/-1)", "above_valence_band_eV": {"HSE06": 0.79, "PBE0": 1.18, "r2SCAN": 0.24, "r2SCAN_in_the_large_cell": 0.24}, "below_conduction_band_in_HSE06_eV": 3.4}]}}, "states": [{"method": "HSE06", "charge": 1, "stable_for_fermi_levels_eV": [0.0, 0.47], "net_spin_μB": 3, "structure": "One Mg lies on a 6-fold site of Ga, with 6 O at 1.96 to 2.15 Å. One Mg lies on a 6-fold site of Ga, with 6 O at 2.01 to 2.15 Å. Those two atoms are 2.97 Å apart. Its largest moments, in μB, are 0.88 on O, 0.88 on O, 0.65 on O and 0.29 on O.", "energy_eV": {"HSE06": 3720.051}, "of_which_Kumagai_Oba_correction_eV": 0.054, "nearest_atoms": ["Mg 0.85 -0.76 0.94", "Mg -0.85 0.76 -0.94", "O 2.73 -0.76 1.54", "O -1.09 -0.85 0.46", "O -0.58 -0.82 -2.15", "O -0.61 2.34 -2.16", "O 1.05 0.86 -0.25", "O 0.97 -2.39 -0.31", "O -2.95 0.77 -1.15", "O -1.05 2.34 0.47", "O 0.52 -2.33 2.35", "O 0.50 0.81 2.37", "O -3.38 0.77 1.20"]}, {"method": "HSE06", "charge": 0, "stable_for_fermi_levels_eV": [0.47, 0.89], "net_spin_μB": 2, "structure": "One Mg lies on a 4-fold site of Ga, with 4 O at 1.87 to 1.99 Å. One Mg lies on a 6-fold site of Ga, with 6 O at 2.01 to 2.13 Å. Those two atoms are 3.57 Å apart. Its largest moments, in μB, are 0.79 on O, 0.70 on O and 0.25 on O.", "energy_eV": {"HSE06": 3720.525}, "of_which_Kumagai_Oba_correction_eV": 0, "nearest_atoms": ["Mg 1.58 -0.77 0.33", "Mg -1.58 0.77 -0.33", "O 1.85 -0.76 2.18", "O 2.85 -0.77 -1.08", "O 0.48 0.82 -0.07", "O 0.46 -2.34 -0.15", "O -1.86 2.34 0.89", "O -1.78 -0.83 0.87", "O -3.48 0.76 -1.05", "O -1.37 2.35 -1.73", "O -1.39 -0.83 -1.73", "O 0.96 -2.28 -2.48"], "next_state_found": {"method": "HSE06", "higher_by_eV": {"HSE06": 0.03}, "net_spin_μB": 2, "structure": "One Mg lies on a 6-fold site of Ga, with 6 O at 1.98 to 2.16 Å. One Mg lies on a 6-fold site of Ga, with 6 O at 1.98 to 2.16 Å. Those two atoms are 2.94 Å apart. Its largest moments, in μB, are 0.88 on O and 0.88 on O."}}, {"method": "HSE06", "charge": -1, "stable_for_fermi_levels_eV": [0.89, 1.14], "net_spin_μB": 1, "structure": "One Mg lies on a 6-fold site of Ga, with 6 O at 2.00 to 2.17 Å. One Mg lies on a 6-fold site of Ga, with 6 O at 1.99 to 2.16 Å. Those two atoms are 3.07 Å apart. Its largest moments, in μB, are 0.87 on O.", "energy_eV": {"HSE06": 3721.41}, "of_which_Kumagai_Oba_correction_eV": 0.225, "nearest_atoms": ["Mg -0.86 -0.79 -0.99", "Mg 0.86 0.79 0.99", "O 2.79 0.71 1.48", "O -2.83 -0.81 -1.36", "O -1.07 0.78 0.39", "O 0.49 2.32 2.27", "O -0.45 0.79 -2.21", "O -0.49 -2.40 -2.19", "O 1.03 2.35 -0.36", "O 1.08 -0.88 -0.26", "O 0.55 -0.85 2.36", "O -1.01 -2.40 0.45"], "next_state_found": {"method": "HSE06", "higher_by_eV": {"HSE06": 0.06}, "net_spin_μB": 1, "structure": "One Mg lies on a 4-fold site of Ga, with 4 O at 1.89 to 1.99 Å. One Mg lies on a 6-fold site of Ga, with 6 O at 2.01 to 2.14 Å. Those two atoms are 3.54 Å apart. Its largest moments, in μB, are 0.80 on O."}}, {"method": "HSE06", "charge": -2, "stable_for_fermi_levels_eV": [1.14, 4.18], "net_spin_μB": 0, "structure": "One Mg lies on a 6-fold site of Ga, with 6 O at 2.01 to 2.17 Å. One Mg lies on a 6-fold site of Ga, with 6 O at 2.01 to 2.17 Å. Those two atoms are 3.07 Å apart.", "energy_eV": {"HSE06": 3722.548}, "of_which_Kumagai_Oba_correction_eV": 0.746, "nearest_atoms": ["Mg -0.85 -0.75 -1.04", "Mg 0.85 0.75 1.04", "O -2.82 -0.77 -1.41", "O 2.82 0.77 1.41", "O -0.45 0.83 -2.25", "O 0.45 -0.83 2.26", "O -0.48 -2.36 -2.24", "O 0.48 2.36 2.24", "O 1.07 -0.84 -0.33", "O -1.07 0.84 0.33", "O 1.03 2.38 -0.39", "O -1.03 -2.38 0.39"], "next_state_found": {"method": "HSE06", "higher_by_eV": {"HSE06": 0.08}, "net_spin_μB": 0, "structure": "One Mg lies on a 6-fold site of Ga, with 6 O at 1.98 to 2.18 Å. One Mg lies on a 6-fold site of Ga, with 6 O at 1.99 to 2.19 Å. Those two atoms are 2.99 Å apart."}}], "search": {"charges_tried": [-4, -3, -2, -1, 0, 1, 2], "r2SCAN_relaxations_in_the_small_cell": 365, "r2SCAN_relaxations_in_the_main_cell": 22, "HSE06_relaxations": 27}, "host_crystal": {"lattice": "relaxed in r²SCAN", "primitive_cell_Å": ["0.0000 3.0389 0.0000", "-1.3883 0.0000 5.6397", "6.1273 -1.5195 0.0024"], "atoms_Å": ["Ga 0.7000 0.0000 1.6630", "Ga 4.0390 1.5195 3.9792", "Ga 3.9246 0.0000 1.0480", "Ga 0.8144 1.5195 4.5941", "O 1.1667 0.0000 3.4363", "O 3.5723 1.5195 2.2059", "O 2.0360 0.0000 0.3591", "O 2.7030 1.5195 5.2830", "O 5.0319 0.0000 4.2674", "O -0.2929 1.5195 1.3748"], "static_permittivity_in_r2SCAN_xx_yy_zz": [10.2, 10.4, 12.2], "supercells": {"small": {"atoms": 80, "nearest_image_Å": 9.5}, "main": {"atoms": 170, "nearest_image_Å": 12.6, "matrix": [[-2, -2, -1], [-4, 1, 0], [1, -1, -2]], "k_point": [0.23, -0.188, -0.083]}, "large": {"atoms": 340, "nearest_image_Å": 16.3}}}, "notes_on_the_results": {"notes_with_values_in_HSE06_unless_they_name_another_method": ["In HSE06 the host traps a hole by itself, 0.24 eV from the band's edge, so a further one that a defect holds no more than 0.05 eV deeper isn't counted."]}, "run_times": ["search of many r²SCAN relaxations, four at a time, in the small cell, 8 runs (80 atoms): 451 to 1,505 s each on 16 vCPUs (AMD EPYC).", "r²SCAN relaxation, in the main cell, 23 runs: 52 to 319 s each on 8 vCPUs (AMD EPYC).", "HSE06 band edges, in the primitive cell (10 atoms): 16 s on 32 vCPUs (AMD EPYC).", "r²SCAN band edges, in the primitive cell, 2 runs (10 atoms): 4 to 44 s each on 32 vCPUs (AMD EPYC).", "HSE06 relaxation, in the main cell, 28 runs: 7 to 24 s each on one H100.", "r²SCAN relaxation, in the large cell: 58 s on 32 vCPUs (AMD EPYC).", "r²SCAN relaxation, in the large cell, 4 runs: 7 to 12 s each on one H100.", "PBE0 relaxation, in the main cell, 6 runs: 6 to 11 s each on one H100.", "PBE0 band edges, in the primitive cell (10 atoms): 13 s on 32 vCPUs (AMD EPYC)."]}